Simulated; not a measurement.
{"formula": "Y4Fe4Co12B3C", "space_group": "P-6m2", "property": "relaxed structure and formation energy", "method": {"name": "r²SCAN", "program": "dft", "known_error": "On magnetic metals in our tests, it missed measured formation enthalpies by 0.08 eV per atom and volumes by 2% on average. Its competing phases and elements may have used any of our builds. Put on one zero, their energies agreed within 0.13 meV per atom in nine of ten, but about one magnetic run in fifty ended in another state."}, "notes": ["A learned potential took the relaxation's first steps, and DFT finished it. No distortion of lower symmetry was looked for, except any that an order of spins or orbitals brings, so the crystal may be unstable against one.", "The hull is built from a list of measured and predicted phases of these elements, in the same method. Most of those were relaxed by a learned potential and then loosely by DFT, which in a few left the potential's cell as it was.", "In our tests the cohesive energies of 22 transition metals missed by 0.4 eV per atom on average, and a compound carries its elements' errors in proportion.", "The states at the Fermi level are averaged over about 0.1 eV.", "A label such as Y1 counts that element's sites, in the structure's order.", "Our list of phases has no other structure of this formula, so none was compared.", "The relaxed crystal is itself among the listed phases, one from the Materials Project.", "r²SCAN puts the magnetic metals Cr, Fe and Co too low in energy beside many of their compounds, so one that has been made can seem unstable, most of all where that element is among its competing phases. In our tests, the formation energies of CoSb, Co₂P, Zr₂Co, HfCo₂, FeGe, FeSi and Cr₃Si lay about 0.1 to 0.2 eV per atom above measured ones, but those of Pt's alloys with Cr or Fe (CrPt₃, FePt, FePt₃ and Fe₃Pt) lay about as far below.", "r²SCAN can give a metal moments that are too large, or that the real one lacks, and can choose the wrong order."], "caution": "Some of these results are doubtful; see the notes after them.", "values": {"formation_energy_eV_per_atom": -0.209, "energy_above_hull_meV_per_atom": 106, "cohesive_energy_eV_per_atom": 5.13, "band_gap_eV": 0.0, "states_at_fermi_level_per_eV_per_atom": 0.81, "unenhanced_sommerfeld_coefficient_mJ_per_K2_per_mol_of_atoms": 1.92, "density_g_per_cm3": 7.38, "volume_Å3_per_atom": 12.48, "magnetic_order": "antiferromagnetic", "kind_of_order_is_decided_in_this_method": false, "net_moment_μB_per_formula_unit": 0.0, "dimensions_of_bonding": 3, "is_polar": false, "nearest_neighbours_Å": {"Co–C": 2.0, "Co–B": 2.02, "Fe–Co": 2.43, "Y–Co": 2.88, "Y–Fe": 2.92}, "neighbours": {"Y1": "12 Co at 2.92 Å, 6 B at 2.92 Å and 2 Y at 3.40 Å", "Y2": "12 Co at 2.88 Å, 3 B at 2.92 Å, 3 C at 2.92 Å and 2 Y at 3.34 Å", "Y3": "6 Fe at 2.92 Å, 12 Co at 3.20 Å and 2 Y at 3.34 and 3.40 Å", "Fe1 and Fe2": "6 Co at 2.43 to 2.45 Å, 3 Y at 2.92 Å and 3 Fe at 2.92 Å", "Co1": "2 B at 2.06 Å (90° apart), 2 Fe at 2.43 and 2.45 Å, 4 Co at 2.53 Å and 4 Y (2 at 2.92 and 2 at 3.20 Å) [1 more Co at 2.90 Å]", "Co2": "1 C at 2.00 Å, 1 B at 2.02 Å (C–Co–B 93°), 2 Fe at 2.44 and 2.45 Å, 5 Co (2 at 2.50, 2 at 2.56 and 1 at 2.75 Å) and 4 Y (2 at 2.88 and 2 at 3.20 Å)", "B1 and B3": "6 Co at 2.06 Å and 3 Y at 2.92 Å [BCo₆Y₃ tricapped trigonal prism]", "B2": "6 Co at 2.02 Å and 3 Y at 2.92 Å", "C": "6 Co at 2.00 Å and 3 Y at 2.92 Å [CCo₆Y₃ tricapped trigonal prism]"}, "lowest_mixture_of_other_formulas": [{"formula": "FeCo", "space_group": "Pm-3m", "share_of_atoms": 0.333, "formation_energy_eV_per_atom": -0.219, "structure_is_from": "the Materials Project"}, {"formula": "YCo2B2", "space_group": "I4/mmm", "share_of_atoms": 0.312, "formation_energy_eV_per_atom": -0.526, "structure_is_from": "the Materials Project"}, {"formula": "Y3Co8", "space_group": "Im-3m", "share_of_atoms": 0.229, "formation_energy_eV_per_atom": -0.14, "structure_is_by_analogy": true}, {"formula": "YCoC", "space_group": "P4_2/mmc", "share_of_atoms": 0.125, "formation_energy_eV_per_atom": -0.37, "structure_is_from": "the Materials Project"}], "energy_above_that_mixture_meV_per_atom": 106}, "structure": {"cell": {"a": 5.065, "c": 13.483}, "sites": [["Y", "1a", 0, 0, 0], ["Y", "1b", 0, 0, 0.5], ["Y", "2g", 0, 0, 0.2524], ["Fe", "2h", "1/3", "2/3", 0.2533], ["Fe", "2i", "2/3", "1/3", 0.2515], ["Co", "6n", 0.4999, 0.5001, 0.1075], ["Co", "6n", 0.5021, 0.4979, 0.3979], ["B", "1c", "1/3", "2/3", 0], ["B", "1d", "1/3", "2/3", 0.5], ["B", "1e", "2/3", "1/3", 0], ["C", "1f", "2/3", "1/3", 0.5]], "relaxed_in": "r²SCAN", "before_relaxation": {"source": "a calculated one from the Materials Project", "space_group": "P-6m2", "cell": {"a": 4.981, "c": 13.566}, "sites": [["Y", "1a", 0, 0, 0], ["Y", "1b", 0, 0, 0.5], ["Y", "2g", 0, 0, 0.2506], ["Fe", "2h", "1/3", "2/3", 0.2504], ["Fe", "2i", "2/3", "1/3", 0.2496], ["Co", "6n", 0.5, 0.5, 0.107], ["Co", "6n", 0.5021, 0.4979, 0.3961], ["B", "1c", "1/3", "2/3", 0], ["B", "1d", "1/3", "2/3", 0.5], ["B", "1e", "2/3", "1/3", 0], ["C", "1f", "2/3", "1/3", 0.5]]}}, "notes_on_the_results": {"notes": ["Through its 3 C, Y2 shares corners with 6 Y (Y–C–Y 120°). That count leaves out Fe, Co and B.", "The formation energy is relative to hcp Y (ferromagnetic in r²SCAN, unlike the real metal; the moments lower that metal by about 40 meV per Y atom), ferromagnetic bcc Fe, ferromagnetic fcc Co (lower in r²SCAN than its usual form), α-rhombohedral B and graphite.", "The magnetic order is undecided, since the lowest states are too close to rank with confidence."]}, "run_times": {"relaxation_and_ground_state": ["The learned potential PET-OMat, first guess at the structure, which DFT may not use (24 atoms): 15 s on 4 vCPUs (Intel Xeon).", "r²SCAN single point, 2 runs (24 atoms): 48 s (192 k-points, light settings) and 64 s (50 k-points, spin-polarised) on 4 vCPUs (Intel Xeon).", "r²SCAN single point, 76 runs (spin-polarised): from 11 s (24 atoms, 192 k-points, light settings) to 6.1 min (48 atoms, 128 k-points, light settings) on 16 vCPUs, summing to 2.1 h.", "r²SCAN relaxation, 3 runs (24 atoms, 192 k-points, spin-polarised): from 29 s to 91 s (both of those: 6 steps) on 16 vCPUs, summing to 3.3 min.", "r²SCAN single point with band energies (24 atoms, 400 k-points, bands at 122 k-points, spin-polarised): 61 s on 16 vCPUs (AMD EPYC).", "Together these used 35 vCPU-hours."]}}